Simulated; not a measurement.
{"subject": "a clean grain boundary", "material": "Al (fcc)", "boundary": "Σ13 (001) twist boundary", "method": "Plane-wave PAW DFT in our DFT code, at 0 K, without vibrations or spin–orbit coupling. The cell is a periodic bicrystal of 195 atoms, with two equivalent boundaries about 15 Å apart. r²SCAN relaxed its atoms (to 0.01 eV/Å, from a shaken start in place of the program's test for saddles) and its third vector, with the other two held at r²SCAN's bulk lattice. The boundary's energy is the bicrystal's excess over the perfect crystal, on the same k-points in the plane. The work of separation is the energy to part one boundary into two faces in the same repeat, so it has no plastic work and no larger reconstruction. The faces are as the cut leaves them, and may keep part of the boundary. r²SCAN relaxed the faces on a coarser mesh, and their energy is on the bicrystal's. The values in PBEsol and RPBE are single points on r²SCAN's structures, scaled evenly to each method's own bulk volume. The bicrystal's mesh has 64 k-points, a Gaussian smearing of 0.15 eV is extrapolated to none, and the smooth cutoff's middle is 450 eV in r²SCAN, 450 eV in PBEsol and 450 eV in RPBE. The search for lower electronic states was on for these energies.", "search": "Potentials only proposed the structures. 2,170 trials, many with annealing, varied the grains' slide and the boundary's number of atoms, in one coincidence cell alone. Most ran on the learned potential NEP89, and the learned potential PET-MAD ranked the best. The first two searches, which were independent, ended on the same energy. r²SCAN relaxed 4 candidates, and this is the lowest that ended soundly, or the simplest within 0.003 J/m² plus 0.7% of it. The cut is the weakest that the potential found among 126 flat and wavy ones.", "lab_check": "This sort missed its lab check, of clean boundaries in metals. The median of three of our higher-energy boundaries stood for a polycrystal. The energies were measured hot, and ours are at 0 K. Works of separation are unchecked.", "our_tests": "These are of samples from all our crystals. Of 62 boundaries searched again, about three times as long and from other seeds, 4 fell by 3 to 5% in energy and no other by over 1%. In 30, grains 1.7 times as thick changed the energy by 1.3% on average (at most 6.5%), and the excess volume by 0.03 Å (10% of its mean). Relaxing 13 again, with no symmetry and the program's own tolerances and test for saddles, left 12 within 0.5%, while one grain of the other transformed. On six, VASP's r²SCAN was within 3% of our DFT code's in the work of separation, and in the energy within 4%, or 0.003 J/m² for a twin of 0.02.", "geometry": {"disorientation_deg": 22.6, "lower_grain's_directions": {"x": "[510]", "y": "[-150]"}, "r²SCAN_lattice_constants_A": [3.995, 3.995, 3.995], "in_series": ["twist on (001), at 22.6° (the twist angle)"]}, "boundary_energy_J_m2": {"r²SCAN": 0.477, "PBEsol": 0.395, "RPBE": 0.347}, "work_of_separation_J_m2": {"r²SCAN": 1.67, "PBEsol": 1.79, "RPBE": 1.38}, "agreement": "The methods agree on the sign of the boundary's energy, and span 27% of r²SCAN's value. The methods agree on the sign of the work of separation, and span 25% of r²SCAN's value.", "r²SCAN_plain_faces": {"about": "r²SCAN relaxed the perfect crystal's slab, 14 Å thick or more and in its smallest repeat, at the flat cut on this plane that the potential found weakest. Where the grains' planes differ, it's the mean of their two slabs. The work to those faces is the work of that cleaving less the boundary's energy.", "work_of_cleaving_the_perfect_crystal_J_m2": 2.18, "work_of_separation_to_those_faces_J_m2": 1.7}, "r²SCAN_form": {"about": "A bond joins atoms within 3.41 Å. An atom is disturbed if its nearest shells, of twelve or more atoms, lie, as a root mean square, over a tenth of the shortest bond from their places in either grain. A hole's radius is the distance from its middle to the nearest nucleus. Counts are for one boundary.", "excess_volume_A3_per_A2": 0.27, "repeat_in_coincidence_cells": 1, "repeat's_area_A2": 103.7, "the_boundary's_plane_is": "no mirror or glide plane", "disturbed_atoms_per_nm2": 25.1, "net_bonds_missing_per_nm2": 15.4, "bonds_cut_in_separation_per_nm2": 34.7, "shortest_distances_A": {"bicrystal": {"Al–Al": 2.58}, "bulk": {"Al–Al": 2.82}}, "roomiest_hole's_radius_A": {"bicrystal": 2.19, "bulk": 2.0}}, "r²SCAN_sites": {"about": "The 12 most disturbed of the boundary's unlike sites, and then the bulk's.", "columns": ["element", "height_over_the_boundary_A", "in_each_repeat", "bonds", "shortest_bond_A", "mean_bond_A", "voronoi_volume_A3"], "rows": [["Al", 1.21, 1, 10, 2.59, 2.8, 16.9], ["Al", -1.22, 1, 10, 2.58, 2.8, 16.9], ["Al", -1.25, 1, 10, 2.58, 2.8, 16.9], ["Al", 1.25, 1, 10, 2.58, 2.8, 16.9], ["Al", -1.21, 1, 10, 2.6, 2.79, 16.9], ["Al", 1.22, 1, 10, 2.6, 2.79, 16.8], ["Al", 1.24, 1, 10, 2.58, 2.79, 16.8], ["Al", -1.23, 1, 10, 2.59, 2.79, 16.8], ["Al", 1.07, 1, 11, 2.65, 2.86, 17.2], ["Al", -1.13, 1, 11, 2.68, 2.86, 17.0], ["Al", -1.07, 1, 11, 2.64, 2.86, 17.2], ["Al", 1.13, 1, 11, 2.67, 2.85, 17.0], ["Al", "bulk", null, 12, 2.82, 2.82, 15.9]]}, "r²SCAN_other_forms": [{"repeat_in_coincidence_cells": 1, "boundary_energy_J_m2": 0.477, "excess_volume_A3_per_A2": 0.27}, {"repeat_in_coincidence_cells": 1, "boundary_energy_J_m2": 0.522, "excess_volume_A3_per_A2": 0.37}], "r²SCAN_structure": {"about": "The relaxed bicrystal, in Cartesian Å. One boundary lies at z = 15.25, and the other at about -1.", "cell": [[10.184, 0.0, 0.0], [0.0, 10.184, 0.0], [4.126, -2.468, 30.491]], "atoms": ["Al 5.69 2.88 0.01", "Al 2.62 7.80 0.02", "Al 0.80 10.02 0.03", "Al 0.37 6.01 0.07", "Al 8.78 8.23 0.07", "Al 8.02 4.61 0.13", "Al 7.39 0.57 0.15", "Al 4.05 5.27 0.18", "Al 3.31 1.28 0.19", "Al 9.56 2.27 0.21", "Al 6.35 6.82 0.23", "Al 5.00 9.29 0.23", "Al 1.84 3.63 0.25", "Al 0.60 8.02 2.06", "Al 7.62 2.56 2.12", "Al 6.07 4.86 2.13", "Al 8.44 6.45 2.13", "Al 2.16 5.70 2.13", "Al 2.92 9.58 2.13", "Al 9.22 0.17 2.13", "Al 6.89 8.81 2.14", "Al 9.99 4.14 2.14", "Al 4.48 7.25 2.14", "Al 5.32 1.01 2.14", "Al 1.37 1.72 2.14", "Al 3.77 3.31 2.14", "Al 1.77 3.71 4.11", "Al 6.46 6.85 4.11", "Al 4.90 9.21 4.12", "Al 9.59 2.16 4.12", "Al 8.83 8.41 4.12", "Al 10.39 6.08 4.13", "Al 3.34 1.36 4.13", "Al 4.11 5.28 4.13", "Al 7.26 0.59 4.13", "Al 0.98 -0.21 4.13", "Al 8.03 4.51 4.13", "Al 2.54 7.64 4.13", "Al 5.69 2.94 4.15", "Al 6.86 8.81 6.12", "Al 1.37 1.76 6.12", "Al 4.51 7.25 6.12", "Al 9.99 4.11 6.12", "Al 8.42 6.46 6.13", "Al 2.15 5.68 6.13", "Al 9.21 0.19 6.13", "Al 2.94 9.60 6.13", "Al 3.72 3.33 6.13", "Al 5.29 0.98 6.13", "Al 6.07 4.90 6.13", "Al 7.64 2.55 6.13", "Al 10.77 8.03 6.13", "Al 9.60 2.16 8.11", "Al 2.54 7.64 8.12", "Al 4.11 5.29 8.12", "Al 4.90 9.21 8.12", "Al 6.46 6.86 8.12", "Al 7.25 0.59 8.12", "Al 1.76 3.72 8.12", "Al 8.03 4.51 8.12", "Al 11.16 -0.19 8.12", "Al 8.81 8.42 8.13", "Al 5.68 2.94 8.13", "Al 10.38 6.07 8.13", "Al 3.33 1.37 8.13", "Al 4.50 7.25 10.10", "Al 7.65 2.54 10.11", "Al 9.21 0.21 10.12", "Al 2.15 5.68 10.12", "Al 6.07 4.90 10.12", "Al 2.92 -0.59 10.12", "Al 6.85 8.82 10.12", "Al 9.98 4.11 10.12", "Al 11.54 1.77 10.12", "Al 10.77 8.03 10.13", "Al 5.28 0.97 10.13", "Al 3.72 3.34 10.14", "Al 8.41 6.47 10.14", "Al 6.42 6.88 12.10", "Al 8.82 8.46 12.11", "Al 4.86 9.18 12.11", "Al 5.71 2.93 12.11", "Al 3.29 1.38 12.11", "Al 10.38 6.05 12.11", "Al 11.15 -0.17 12.11", "Al 8.02 4.48 12.11", "Al 7.27 0.60 12.12", "Al 1.74 3.73 12.12", "Al 4.12 5.32 12.12", "Al 2.56 7.62 12.12", "Al 9.58 2.16 12.18", "Al 8.35 6.55 14.00", "Al 5.19 0.89 14.02", "Al 3.84 3.36 14.02", "Al 10.81 7.92 14.04", "Al 6.87 8.91 14.05", "Al 6.13 4.91 14.07", "Al 2.80 -0.57 14.09", "Al 2.17 5.58 14.12", "Al 11.59 1.96 14.18", "Al 9.82 4.17 14.18", "Al 9.38 0.17 14.22", "Al 7.57 2.39 14.23", "Al 4.49 7.30 14.24", "Al 9.55 2.26 16.25", "Al 2.42 7.17 16.27", "Al 4.65 5.35 16.28", "Al 4.22 -0.81 16.30", "Al 6.43 7.60 16.32", "Al 7.82 -0.05 16.37", "Al 7.19 3.93 16.40", "Al 11.89 0.60 16.42", "Al 11.15 4.65 16.44", "Al 5.62 1.63 16.46", "Al 10.19 8.62 16.46", "Al 3.15 2.98 16.48", "Al 8.83 6.16 16.49", "Al 4.42 7.38 18.31", "Al 7.58 1.91 18.37", "Al 9.88 0.36 18.37", "Al 2.86 5.06 18.37", "Al 5.99 -0.46 18.38", "Al 6.75 5.81 18.38", "Al 12.28 -1.25 18.38", "Al 3.64 1.08 18.38", "Al 8.31 8.17 18.38", "Al 5.20 3.50 18.38", "Al 9.13 4.21 18.38", "Al 10.72 6.61 18.39", "Al 11.43 2.66 18.39", "Al 8.73 6.20 20.36", "Al 5.60 1.51 20.36", "Al 3.23 3.07 20.36", "Al 10.29 -1.62 20.36", "Al 6.37 7.77 20.37", "Al 4.03 -0.85 20.37", "Al 11.86 0.71 20.38", "Al 7.16 3.86 20.38", "Al 11.08 4.64 20.38", "Al 4.80 5.43 20.38", "Al 7.93 -0.06 20.38", "Al 12.65 7.00 20.38", "Al 9.50 2.29 20.40", "Al 5.19 3.46 22.36", "Al 6.77 5.82 22.36", "Al 8.33 8.16 22.37", "Al 9.90 0.33 22.37", "Al 13.03 5.03 22.37", "Al 3.63 1.11 22.37", "Al 12.25 -1.23 22.37", "Al 11.47 2.68 22.37", "Al 10.68 6.60 22.37", "Al 4.41 7.39 22.37", "Al 5.98 -0.45 22.37", "Al 7.54 1.90 22.38", "Al 9.12 4.25 22.38", "Al 4.81 5.43 24.34", "Al 11.84 0.72 24.36", "Al 6.38 7.77 24.36", "Al 9.51 2.28 24.36", "Al 7.15 3.86 24.36", "Al 13.41 3.08 24.36", "Al 12.64 7.00 24.36", "Al 10.28 -1.61 24.37", "Al 7.94 -0.05 24.37", "Al 4.02 -0.85 24.37", "Al 8.71 6.20 24.38", "Al 11.08 4.65 24.38", "Al 5.58 1.51 24.38", "Al 13.06 5.06 26.35", "Al 3.59 1.11 26.35", "Al 5.18 3.50 26.36", "Al 10.67 6.63 26.36", "Al 6.00 -0.45 26.36", "Al 9.11 4.22 26.36", "Al 12.22 -1.22 26.36", "Al 7.56 1.90 26.36", "Al 8.32 -2.00 26.36", "Al 4.43 7.36 26.36", "Al 11.45 2.66 26.36", "Al 6.73 5.80 26.37", "Al 9.89 0.34 26.43", "Al 5.49 1.56 28.24", "Al 11.16 4.73 28.26", "Al 4.12 -0.90 28.28", "Al 8.69 6.08 28.28", "Al 13.34 3.06 28.30", "Al 12.61 7.12 28.32", "Al 7.13 3.78 28.33", "Al 6.49 7.77 28.37", "Al 7.88 0.12 28.42", "Al 10.09 -1.66 28.43", "Al 9.66 2.37 28.46", "Al 11.89 0.55 28.47", "Al 4.76 5.46 28.49"]}, "run_times": ["search for the boundary's low forms, on the learned potential NEP89 (in LAMMPS) and the learned potential PET-MAD, 2 runs: 683 to 686 s each on 16 vCPUs (Intel Xeon).", "r²SCAN relaxation of the bulk, in our DFT code (1 atoms): 8 s on 16 vCPUs (AMD EPYC).", "r²SCAN relaxation of one form of the boundary, with single points of it and of the perfect crystal, in our DFT code, 4 runs (193 to 195 atoms): 553 to 1,832 s each on 32 vCPUs (Intel Xeon).", "r²SCAN single points of the bicrystal and the perfect crystal, in our DFT code (195 atoms): 421 s on 32 vCPUs (AMD EPYC).", "search for the weakest cut, on the learned potential PET-MAD (195 atoms): 169 s on 16 vCPUs (AMD EPYC).", "r²SCAN relaxation and single point of the cleaved cell, in our DFT code (195 atoms): 651 s on 32 vCPUs (Intel Xeon).", "PBEsol relaxation of the bulk, in our DFT code (1 atoms): 8 s on 16 vCPUs (AMD EPYC).", "PBEsol single points of the bicrystal and the perfect crystal, in our DFT code (195 atoms): 35 s on one H100.", "PBEsol single point of the cleaved cell, in our DFT code (195 atoms): 23 s on one H100.", "RPBE relaxation of the bulk, in our DFT code (1 atoms): 9 s on 16 vCPUs (AMD EPYC).", "RPBE single points of the bicrystal and the perfect crystal, in our DFT code (195 atoms): 31 s on one H100.", "RPBE single point of the cleaved cell, in our DFT code (195 atoms): 24 s on one H100.", "r²SCAN single points of the bicrystal and the perfect crystal, in our DFT code, 2 runs (193 to 195 atoms): 36 to 37 s each on one H100.", "search for the perfect crystal's weakest flat cut, on the learned potential PET-MAD (8 atoms): 16 s on 8 vCPUs (Intel Xeon).", "r²SCAN relaxation and single point of the cleaved cell, in our DFT code (8 atoms): 67 s on 8 vCPUs (Intel Xeon)."]}